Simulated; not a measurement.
{"formula": "CuInUSe3", "space_group": "Cmcm", "property": "Bader charges", "method": {"name": "r²SCAN+rVV10, with Bader's analysis of the density", "program": "our DFT code", "known_error": "In our tests on over 100 crystals, our DFT code's and VASP's mean charges of an element differed by 0.01 e in the median, and by about 0.3 e at most, in perchlorates, where our DFT code's match a calculation with all the electrons."}, "notes": ["A Bader charge is not an oxidation state: in a salt it's usually smaller, and in an alloy it also counts how the atoms share the space.", "Our own script averages the atoms' charges, and gives any maximum of the density on a bond between two like atoms of a non-metal or metalloid to those atoms.", "The values leave out spin–orbit coupling.", "The remaining notes are on the crystal's structure and ground state.", "A partly filled 5f shell has several states in r²SCAN, and a calculation can end in one that is up to 0.1 eV per atom above the lowest, with another gap and another ranking of the magnetic orders.", "The ground state's moments on uranium are the spins alone, without the orbital moments that spin–orbit coupling brings. The real moments on uranium, and their order, may be quite different, or they may vanish.", "r²SCAN puts the filled 5f levels of uranium too high and the empty ones too low, so the real gap may be much wider than r²SCAN's.", "r²SCAN+rVV10 can choose the wrong magnetic order, or give one to a crystal that really has none."], "caution": "The crystal's structure or ground state is in some doubt; see the notes after the results.", "structure": {"cell": {"a": 4.036, "b": 14.255, "c": 10.644}, "sites": [["Cu", "4c", 0, 0.4646, 0.25], ["In", "4c", 0, 0.751, 0.25], ["U", "4a", 0, 0, 0], ["Se", "4c", 0, 0.0668, 0.25], ["Se", "8f", 0, 0.3669, 0.0641]], "relaxed_in": "r²SCAN+rVV10", "starting_structure": "a calculated one from the Open Quantum Materials Database"}, "values": {"mean_charges_e": {"Cu": 0.31, "In": 0.68, "U": 1.92, "Se": -0.97}, "mean_basin_volumes_Å3": {"Cu": 14.1, "In": 27.8, "U": 20.3, "Se": 30.3}}, "ground_state": {"method": "r²SCAN+rVV10", "program": "our DFT code", "energy_above_hull_meV_per_atom": 56, "magnetic_order": "antiferromagnetic"}, "notes_on_the_results": {"notes": ["The remaining notes are on the crystal's structure and ground state.", "The ground state's band edges weren't searched for again with spin–orbit coupling, so its gap with that may be too wide."]}, "run_times": {"this_property": ["Our DFT code, r²SCAN+rVV10 single point with Bader charges (24 atoms, 72 k-points, spin-polarised): 2.9 min on 16 vCPUs (Intel Xeon)."]}}